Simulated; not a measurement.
{"subject": "A step of wet etching: the B–O bond of [B(OH)₂F–OSiH₃]⁻, attacked in water by H₃PO₄, with 3 further water molecules", "context": "The cluster is a free molecule that stands for one site of borosilicate glass, with no lattice to hold it. The etchant is met in hot phosphoric acid. Clusters and etchants are crossed systematically, so this needn't be a workable etch, and one step's rate isn't a film's etch rate.", "cluster_smiles": "O[B-:1](O)(F)[O:2][SiH3]", "etchant_smiles": "[OH:3]P(O)(O)=O", "numbered_atoms": "1 is the centre, 2 leaves it, and 3 or an atom like it attacks. Protons on N, O, S and halogens are free to move, so the names are of the starting forms.", "total_charge": -1, "method": {"search": "A learned potential (OrbMol-v2), with a correction for the solvent that we fitted to DFT, searched at random for the complexes, intermediates and saddles, with protons passing directly or by way of the other molecules. It kept only paths on which the named etchant breaks the named bond, though a water may bind the centre too, and which leave the cluster's other bonds whole. So an attack by another of the molecules, on another bond or on a capping group may be faster. Most of that search ran on a quicker network that we taught to copy the potential, which then refined the lowest. All structures are closed shells, so no path by way of radicals, or of the solid's own electrons and holes, was searched.", "structures_and_vibrations": "B3LYP-D4 in PySCF, in a C-PCM continuum of water with SMD's radii (but at least 2 Å for metals), then converged the lowest candidates, followed each saddle downhill to both its ends by relaxations in short steps, and gave the vibrations, by differences of its forces. Its basis is def2-SVP on H to F, and def2-TZVP on heavier atoms without the main groups' f functions, with diffuse functions on N, chalcogens and halogens. Every structure, vibration and energy here is from DFT or beyond. ", "energies": "Final energies are single points by PySCF, in the def2-TZVPD basis with density fitting, in SMD's continuum of water at 25 °C, with SMD18's radii for Br and I and at least 2 Å for each metal. Elements past Kr have def2's scalar-relativistic core potentials, and there is no other relativity, no spin–orbit coupling and no counterpoise correction. The second continuum is C-PCM, with 1.2 times the van der Waals radii (1.32 Å for H, and at least 2.4 Å for metals) and no surface tensions. The values in a vacuum are on the same structures. There most ions with two or more negative charges don't bind their last electrons, which only the basis holds in. CCSD(T) is a composite estimate of its basis limit in a vacuum, with ωB97M-V's solvation energy added: Hartree–Fock in quadruple zeta, MP2's correlation extrapolated from triple and quadruple zeta (both by PySCF), and Psi4's DLPNO-CCSD(T) less its local MP2 in triple zeta, with its normal cut-offs, but for a tight one on pairs and looser ones on triples. The bases are jun-cc-pV(n+d)Z for H, B to F and Al to Cl, cc-pwCVnZ for the d block, and aug-cc-pwCVnZ less its highest diffuse shell for the heavier p block, with core potentials from Cu on. The d block's outer cores and the heavier p block's d shells are correlated, and other cores are frozen. On 14 small reactions of ours, the local approximation was 0.014 eV (0.6% of their mean size) from canonical CCSD(T) on average, and at most 0.04 eV (3%), and bound every complex a little too weakly.", "charges_and_bond_orders": "Charges, Wiberg's bond orders (both in intrinsic atomic orbitals) and frontier levels are ωB97M-V's in SMD. Atoms are numbered by their lines in that point's own structure, and angles are in degrees.", "free_energies": "A free energy adds to each method's energy the zero-point and thermal terms of a rigid rotor and harmonic oscillator, with Grimme's free-rotor entropy for soft modes, at 1 mol/L. Each state is the lowest arrangement that was found for it, with no symmetry number or entropy of conformers, so values are for one bond. Changes of conformer and of hydrogen bonds, the moves of protons away from an intermediate's centre or within the reactants' and products' complexes, and a metal's uptake of water are all taken to be fast.", "barriers_and_rates": "The barrier is the largest rise in free energy along the path, from the separate reactants, their complex, or any intermediate that is reached before that rise's top. B3LYP-D4, with estimated thermal terms, judges which minima off the path are so reached. But where such a minimum seemed deep enough to raise the barrier, and its way in lay within about 30 kJ/mol of that top, ωB97M-V at 25 °C settles it for all methods. Every method's barrier is along the path that is lowest by ωB97M-V, which needn't be its own lowest. Rates are Eyring's, with no tunnelling or recrossing. The continuum is that of pure water at 25 °C at every temperature, which is a rough stand-in for a hot or concentrated bath, and its own entropy is counted in the energy. Bringing molecules together costs a gas's entropy here, so a barrier from the separate reactants probably grows too fast with temperature, by roughly 15 kJ/mol in 100 K, and these rates give no reliable activation energy."}, "known_errors": "These calculations missed their check against measurements, in every method. On 31 measured rates of molecules in water, ωB97M-V's barriers are 13 kJ/mol (17%) off on average, which is over a hundredfold in rate. It orders 49 of 53 clearly different pairs of molecules' rates rightly, but its differences are about as far off as the measured ones are large. Against 19 etch rates of Si, Ge and their compounds, each taken as one site's barrier, it's 27 kJ/mol (30%) off, and orders only 16 of 21 clear pairs rightly, so it doesn't predict selectivities. Its 22 activation energies are 30 kJ/mol (51%) too low on average. No molecule tested an oxidation, fluoride's attack on Si, or any bond of Si or Ge but Si–O, and nothing tested HfO₂, ZrO₂, a low-k film or any III–V compound but AlN. For four reactions of fluoroborates, ωB97M-V's barriers are 16 kJ/mol (17%) off on average. In our own tests, three new searches in place of the one, with an earlier and less thorough way of following them up, moved 102 barriers by 4 kJ/mol (6%) on average, 13 of them by over 10, and by at most 26. Converging and vibrating the structures again in a triple-zeta basis on every atom moved 21 smaller cases' barriers by 1.2 kJ/mol (1.4%) on average, and by at most 4. The forces leave out the grid's response. Adding it, on a finer grid, moved 34 structures' free energies by 0.3 kJ/mol on average (0.4% of a typical barrier), and by at most 3.", "separate_reactants": {"about": "The zero of every level is the cluster alone at 1 mol/L, and the etchant together with its waters at 1 mol/L, each in the continuum.", "cluster": {"centre": "B2", "centre's_charge": 0.94, "centre's_neighbours": [{"atoms": "B2–O5", "group": "O(Si), which leaves", "length_ang": 1.477, "bond_order": 0.75, "charge": -0.94, "hydrogen_bonds_accepted": 0}, {"atoms": "B2–O1", "group": "OH", "length_ang": 1.452, "bond_order": 0.81, "charge": -0.83, "hydrogen_bonds_accepted": 0, "angle_from_the_leaving_atom": 112}, {"atoms": "B2–O3", "group": "OH", "length_ang": 1.452, "bond_order": 0.81, "charge": -0.83, "hydrogen_bonds_accepted": 0, "angle_from_the_leaving_atom": 112}, {"atoms": "B2–F4", "group": "F", "length_ang": 1.477, "bond_order": 0.63, "charge": -0.56, "hydrogen_bonds_accepted": 0, "angle_from_the_leaving_atom": 106}], "highest_filled_eV": -10.067, "lowest_empty_eV": 0.826}, "etchant_with_its_waters": {"molecules": "H₃PO₄ + 3 H₂O", "highest_filled_eV": -11.023, "imaginary_modes_counted_as_real_per_cm": ["14i"]}}, "mechanism": "dissociative: the bond breaks before the new group binds", "lowest_path_found": [{"point": "the reactants' complex", "molecules": "BSiH₆O₃F + H₂PO₄⁻ + 3 H₂O", "free_energy_at_25_C_kJ_per_mol": {"ωB97M-V": -0.2, "PBE0-D3(BJ)": -9.6, "r²SCAN-D4": -11.6, "LC-ωPBE-D3(BJ)": -1.1, "ωB97M-V in C-PCM": -9.3}, "energy_without_thermal_terms_by_ωB97M-V_kJ_per_mol": -68.6, "centre": "B2", "centre's_charge": 0.95, "centre's_neighbours": [{"atoms": "B2–O5", "group": "O(Si), which leaves", "length_ang": 1.456, "bond_order": 0.77, "charge": -0.89, "hydrogen_bonds_accepted": 1}, {"atoms": "B2–O1", "group": "OH", "length_ang": 1.435, "bond_order": 0.84, "charge": -0.75, "hydrogen_bonds_accepted": 1, "angle_from_the_leaving_atom": 110}, {"atoms": "B2–O3", "group": "OH₂", "length_ang": 1.523, "bond_order": 0.64, "charge": -0.64, "hydrogen_bonds_accepted": 0, "angle_from_the_leaving_atom": 109}, {"atoms": "B2–F4", "group": "F", "length_ang": 1.426, "bond_order": 0.72, "charge": -0.51, "hydrogen_bonds_accepted": 0, "angle_from_the_leaving_atom": 110}]}, {"point": "saddle 1", "what": "Between the two ends of its descents, B2–O5 breaks and H21 moves from O11 to O5.", "unstable_mode_per_cm": "229i", "that_mode_mostly_changes": ["B2–O5"], "free_energy_at_25_C_kJ_per_mol": {"ωB97M-V": 32.2, "PBE0-D3(BJ)": 26.9, "r²SCAN-D4": 22.7, "LC-ωPBE-D3(BJ)": 38.3, "ωB97M-V in C-PCM": 25.7}, "energy_without_thermal_terms_by_ωB97M-V_kJ_per_mol": -33.4, "centre": "B2", "centre's_charge": 0.97, "centre's_neighbours": [{"atoms": "B2–O5", "group": "OH(Si), which leaves", "length_ang": 1.902, "bond_order": 0.31, "charge": -0.81, "hydrogen_bonds_accepted": 1}, {"atoms": "B2–O1", "group": "OH", "length_ang": 1.381, "bond_order": 0.97, "charge": -0.79, "hydrogen_bonds_accepted": 0, "angle_from_the_leaving_atom": 103}, {"atoms": "B2–O3", "group": "OH", "length_ang": 1.399, "bond_order": 0.9, "charge": -0.75, "hydrogen_bonds_accepted": 1, "angle_from_the_leaving_atom": 102}, {"atoms": "B2–F4", "group": "F", "length_ang": 1.388, "bond_order": 0.77, "charge": -0.48, "hydrogen_bonds_accepted": 0, "angle_from_the_leaving_atom": 97}], "other_changing_bonds": [{"atoms": "O5–H21", "length_ang": 1.04, "bond_order": 0.62}, {"atoms": "O11–H21", "length_ang": 1.488, "bond_order": 0.2}]}, {"point": "intermediate 1", "what": "an intermediate with the bond broken and nothing in its place", "molecules": "H₂PO₄⁻ + BH₂O₂F + SiH₄O + 3 H₂O", "free_energy_at_25_C_kJ_per_mol": {"ωB97M-V": 4.2, "PBE0-D3(BJ)": -10.0, "r²SCAN-D4": -9.2, "LC-ωPBE-D3(BJ)": 7.9, "ωB97M-V in C-PCM": -11.1}, "energy_without_thermal_terms_by_ωB97M-V_kJ_per_mol": -59.3, "centre": "B2", "centre's_charge": 1.06, "centre's_neighbours": [{"atoms": "B2–O5", "group": "OH(Si), which leaves", "length_ang": 5.689, "bond_order": 0, "charge": -0.89, "hydrogen_bonds_accepted": 2}, {"atoms": "B2–O1", "group": "OH", "length_ang": 1.351, "bond_order": 1.05, "charge": -0.79, "hydrogen_bonds_accepted": 0, "angle_from_the_leaving_atom": 102}, {"atoms": "B2–O3", "group": "OH", "length_ang": 1.352, "bond_order": 1.05, "charge": -0.79, "hydrogen_bonds_accepted": 0, "angle_from_the_leaving_atom": 26}, {"atoms": "B2–F4", "group": "F", "length_ang": 1.366, "bond_order": 0.8, "charge": -0.47, "hydrogen_bonds_accepted": 0, "angle_from_the_leaving_atom": 142}]}, {"point": "saddle 2", "what": "Between the two ends of its descents, B2–O11 forms.", "unstable_mode_per_cm": "143i", "that_mode_mostly_changes": ["B2–O11"], "free_energy_at_25_C_kJ_per_mol": {"ωB97M-V": 25.3, "PBE0-D3(BJ)": 20.6, "r²SCAN-D4": 15.6, "LC-ωPBE-D3(BJ)": 33.1, "ωB97M-V in C-PCM": 13.3}, "energy_without_thermal_terms_by_ωB97M-V_kJ_per_mol": -40.3, "centre": "B2", "centre's_charge": 0.99, "centre's_neighbours": [{"atoms": "B2–O5", "group": "OH(Si), which leaves", "length_ang": 3.83, "bond_order": 0, "charge": -0.91, "hydrogen_bonds_accepted": 1}, {"atoms": "B2–O1", "group": "OH", "length_ang": 1.376, "bond_order": 0.95, "charge": -0.75, "hydrogen_bonds_accepted": 1, "angle_from_the_leaving_atom": 112}, {"atoms": "B2–O3", "group": "OH", "length_ang": 1.38, "bond_order": 0.96, "charge": -0.77, "hydrogen_bonds_accepted": 0, "angle_from_the_leaving_atom": 121}, {"atoms": "B2–F4", "group": "F", "length_ang": 1.374, "bond_order": 0.79, "charge": -0.47, "hydrogen_bonds_accepted": 0, "angle_from_the_leaving_atom": 53}, {"atoms": "B2–O11", "group": "O(P)", "length_ang": 2.09, "bond_order": 0.24, "charge": -0.97, "hydrogen_bonds_accepted": 1, "angle_from_the_leaving_atom": 40}]}, {"point": "the products' complex", "molecules": "BH₄PO₆F⁻ + SiH₄O + 3 H₂O", "free_energy_at_25_C_kJ_per_mol": {"ωB97M-V": -1.3, "PBE0-D3(BJ)": -7.0, "r²SCAN-D4": -10.0, "LC-ωPBE-D3(BJ)": 0.4, "ωB97M-V in C-PCM": -12.5}, "energy_without_thermal_terms_by_ωB97M-V_kJ_per_mol": -63.6, "centre": "B2", "centre's_charge": 0.94, "centre's_neighbours": [{"atoms": "B2–O5", "group": "OH(Si), which leaves", "length_ang": 3.457, "bond_order": 0, "charge": -0.88, "hydrogen_bonds_accepted": 2}, {"atoms": "B2–O1", "group": "OH", "length_ang": 1.429, "bond_order": 0.87, "charge": -0.83, "hydrogen_bonds_accepted": 0}, {"atoms": "B2–O3", "group": "OH", "length_ang": 1.463, "bond_order": 0.76, "charge": -0.75, "hydrogen_bonds_accepted": 1}, {"atoms": "B2–F4", "group": "F", "length_ang": 1.433, "bond_order": 0.69, "charge": -0.54, "hydrogen_bonds_accepted": 0}, {"atoms": "B2–O11", "group": "O(P)", "length_ang": 1.525, "bond_order": 0.66, "charge": -0.89, "hydrogen_bonds_accepted": 0}]}], "barrier": {"at_25_C_kJ_per_mol": {"ωB97M-V": 32.5, "PBE0-D3(BJ)": 36.5, "r²SCAN-D4": 34.2, "LC-ωPBE-D3(BJ)": 39.4, "ωB97M-V in C-PCM": 35.0}, "range_over_the_methods_kJ_per_mol": 6.9, "that_range_as_percent_of_ωB97M-V's_barrier": 21, "by_ωB97M-V_it_runs": "from the reactants' complex to saddle 1", "its_parts_by_ωB97M-V_kJ_per_mol": {"energy_in_a_vacuum": 65.6, "the_continuum": -30.4, "zero_point_energy": -2.2, "thermal_enthalpy": 0.2, "minus_T_times_entropy": -0.7}, "the_same_rise_by_the_structures'_B3LYP-D4_kJ_per_mol": 34.3}, "rates": [{"celsius": 25, "barrier_by_ωB97M-V_kJ_per_mol": 32.5, "log10_of_the_rate_per_second_with_1_mol_per_L_of_etchant": {"ωB97M-V": 7.1, "PBE0-D3(BJ)": 6.4, "r²SCAN-D4": 6.8, "LC-ωPBE-D3(BJ)": 5.9, "ωB97M-V in C-PCM": 6.7}, "log10_of_the_dilute_rate_constant_from_the_separate_reactants_by_ωB97M-V_L_per_mol_s": 7.1}, {"celsius": 80, "barrier_by_ωB97M-V_kJ_per_mol": 43.2, "log10_of_the_rate_per_second_with_1_mol_per_L_of_etchant": {"ωB97M-V": 6.5, "PBE0-D3(BJ)": 7.3, "r²SCAN-D4": 7.8, "LC-ωPBE-D3(BJ)": 5.6, "ωB97M-V in C-PCM": 7.4}}, {"celsius": 160, "barrier_by_ωB97M-V_kJ_per_mol": 59.3, "log10_of_the_rate_per_second_with_1_mol_per_L_of_etchant": {"ωB97M-V": 5.8, "PBE0-D3(BJ)": 6.5, "r²SCAN-D4": 7.0, "LC-ωPBE-D3(BJ)": 5.1, "ωB97M-V in C-PCM": 6.6}}], "net_reaction": {"about": "That bond's reaction with the neutral reagent, between separate molecules in the continuum with no explicit water, each at 1 mol/L but for water, which is pure. Against eight measured equilibria, ωB97M-V's net reactions are 28 kJ/mol (109%) too favourable for the four in which HF replaces a borate's OH, and 6 (47%) off on average for the rest.", "smiles": "O=P(O)(O)O + O[B-](O)(F)O[SiH3] >> O=P(O)(O)O[B-](O)(O)F + O[SiH3]", "free_energy_at_25_C_kJ_per_mol": {"ωB97M-V": -32.7, "PBE0-D3(BJ)": -35.4, "r²SCAN-D4": -34.2, "LC-ωPBE-D3(BJ)": -33.0, "CCSD(T)": -34.9, "ωB97M-V in C-PCM": -45.8}, "energy_without_thermal_terms_by_ωB97M-V_kJ_per_mol": -43.2}, "starts_in_the_search": 10334, "series": ["B⁻–OSiH₃, with OH or F on the centre, in which what changes is the number of F groups on the centre", "[B(OH)₂F–OSiH₃]⁻ with each etchant"], "structures_ang": {"the separate cluster": ["O 1.169 1.120 1.586", "B -0.003 0.745 0.815", "O -0.904 1.884 0.831", "F -0.665 -0.413 1.450", "O 0.344 0.319 -0.556", "Si 0.036 -1.110 -1.281", "H 1.854 0.443 1.510", "H -1.678 1.711 0.278", "H 0.567 -1.031 -2.667", "H 0.700 -2.256 -0.601", "H -1.420 -1.412 -1.364"], "the reactants' complex": ["O 1.024 2.326 -0.550", "B 0.183 1.699 0.429", "O 1.023 0.788 1.313", "F -0.411 2.637 1.324", "O -0.847 0.912 -0.236", "Si -2.484 1.112 -0.137", "O 2.227 -0.958 -0.019", "P 1.492 -1.861 -0.993", "O 1.841 -1.417 -2.485", "O -0.089 -1.580 -0.833", "O 1.702 -3.332 -0.885", "O 1.581 1.160 -2.919", "O -0.439 -0.498 3.023", "O -1.340 -2.532 1.472", "H 1.777 2.790 -0.156", "H 0.457 0.300 2.005", "H -3.079 0.069 -1.004", "H -2.972 0.930 1.252", "H -2.889 2.454 -0.621", "H 1.538 0.061 0.763", "H 1.745 -0.427 -2.655", "H -0.332 -0.624 -0.673", "H 1.362 1.594 -2.052", "H 0.818 1.335 -3.490", "H -0.805 -1.264 2.507", "H -1.211 0.033 3.273", "H -0.981 -3.397 1.724", "H -0.893 -2.308 0.625"], "saddle 1": ["O -0.791 -1.483 -2.096", "B 0.317 -1.149 -1.343", "O 0.844 0.145 -1.426", "F 1.246 -2.172 -1.219", "O -0.339 -1.192 0.442", "Si -0.871 -2.624 1.138", "O -0.310 2.404 -0.634", "P -1.120 2.247 0.738", "O -2.017 3.426 0.899", "O -0.028 2.294 1.900", "O -1.775 0.868 0.727", "O 3.333 0.592 -0.306", "O -2.867 0.257 -1.717", "O 1.648 0.252 1.881", "H -1.511 -0.808 -2.068", "H 1.743 0.236 -1.037", "H 0.325 -3.402 1.527", "H -1.689 -3.395 0.176", "H -1.678 -2.273 2.328", "H 0.092 1.546 -0.960", "H -0.936 -0.351 0.571", "H 0.631 1.530 1.899", "H 4.045 -0.050 -0.459", "H 3.711 1.455 -0.537", "H -2.849 1.070 -2.244", "H -2.553 0.532 -0.819", "H 2.345 0.426 1.211", "H 1.054 -0.381 1.429"], "intermediate 1": ["O 1.471 4.094 -1.761", "B 2.083 4.036 -0.558", "O 2.034 3.048 0.363", "F 2.851 5.117 -0.228", "O 0.372 -1.012 1.430", "Si 1.228 -1.112 2.844", "O -0.022 2.044 -2.474", "P -0.195 0.877 -1.549", "O 0.585 0.935 -0.245", "O -1.752 0.751 -1.220", "O 0.199 -0.440 -2.346", "O 0.275 -2.613 -0.882", "O -2.288 -0.936 0.790", "O -2.425 -3.242 -0.724", "H 0.909 3.301 -2.004", "H 1.475 2.257 0.113", "H 0.802 -2.363 3.510", "H 2.688 -1.155 2.575", "H 0.938 0.050 3.722", "H 0.232 -1.289 -1.791", "H 0.506 -0.220 0.809", "H -1.978 0.139 -0.461", "H -0.657 -2.937 -0.887", "H 0.381 -2.209 0.007", "H -2.887 -0.629 1.488", "H -1.395 -1.014 1.204", "H -2.542 -2.435 -0.171", "H -2.886 -3.044 -1.554"], "saddle 2": ["O -1.775 -0.926 1.444", "B -1.794 0.415 1.136", "O -2.926 0.975 0.580", "F -0.982 1.204 1.914", "O 1.692 1.724 0.243", "Si 2.272 1.628 1.785", "O 0.648 -1.562 -1.333", "P -0.401 -0.413 -1.689", "O 0.291 0.320 -2.917", "O -1.699 -0.983 -2.180", "O -0.499 0.532 -0.499", "O -3.149 -2.347 -0.374", "O 2.637 1.361 -2.274", "O 0.634 -2.191 1.224", "H -2.368 -1.469 0.856", "H 0.819 1.278 0.010", "H 1.600 2.593 2.691", "H 2.111 0.260 2.341", "H 3.715 1.962 1.713", "H 0.683 -1.810 -0.356", "H 1.198 0.706 -2.711", "H -2.672 -1.868 -1.105", "H -4.078 -2.088 -0.461", "H -2.841 1.928 0.427", "H 2.454 1.516 -1.314", "H 3.335 0.689 -2.297", "H -0.217 -1.733 1.434", "H 1.312 -1.700 1.714"], "the products' complex": ["O 1.877 -0.468 -2.358", "B 0.760 -0.817 -1.539", "O -0.380 0.057 -1.812", "F 0.301 -2.158 -1.744", "O -2.213 0.050 -0.003", "Si -3.784 -0.248 -0.448", "O 3.342 0.151 0.775", "P 1.856 0.240 0.820", "O 1.333 -0.012 2.284", "O 1.416 1.692 0.386", "O 1.103 -0.795 -0.053", "O 4.275 -1.469 -1.204", "O -1.149 -0.764 2.403", "O -1.045 2.395 0.879", "H 5.066 -1.069 -1.597", "H -1.492 0.018 -0.724", "H -4.256 0.766 -1.423", "H -3.910 -1.596 -1.057", "H -4.594 -0.174 0.789", "H 0.354 -0.284 2.355", "H 2.710 -0.883 -2.053", "H 0.452 1.948 0.576", "H -1.652 -0.284 3.079", "H 4.038 -0.880 -0.445", "H -0.100 0.979 -1.904", "H -1.558 -0.503 1.543", "H -1.162 2.498 1.836", "H -1.587 1.610 0.637"]}, "run_times": ["search by a learned potential (OrbMol-v2) plus a model of solvation (28 atoms): 687 s on 32 vCPUs (AMD EPYC).", "convergence of saddles, with the descents to their ends, by B3LYP-D4 in C-PCM water, in PySCF, 2 runs (28 atoms): 741 to 781 s each on 16 vCPUs (AMD EPYC, Intel Xeon).", "relaxation of the lowest candidates by B3LYP-D4 in C-PCM water, in PySCF, 3 runs (28 atoms): 447 to 1,248 s each on 16 vCPUs (AMD EPYC).", "vibrations by B3LYP-D4 in C-PCM water, in PySCF, 5 runs (28 atoms): 563 to 870 s each on 32 vCPUs (AMD EPYC).", "search by a learned potential (OrbMol-v2) plus a model of solvation, 3 runs (11 to 17 atoms): 82 to 428 s each on 16 vCPUs (AMD EPYC, Intel Xeon).", "relaxation of the lowest candidates by B3LYP-D4 in C-PCM water, in PySCF, 5 runs (6 to 17 atoms): 17 to 311 s each on 4 vCPUs (AMD EPYC, Intel Xeon).", "vibrations by B3LYP-D4 in C-PCM water, in PySCF, 3 runs (6 to 11 atoms): 21 to 147 s each on 4 vCPUs (AMD EPYC).", "vibrations by B3LYP-D4 in C-PCM water, in PySCF, 2 runs (13 to 17 atoms): 125 to 212 s each on 16 vCPUs (AMD EPYC).", "search by a learned potential (OrbMol-v2) plus a model of solvation, 2 runs (6 to 8 atoms): 18 to 161 s each on 4 vCPUs (AMD EPYC).", "def2-TZVPD single points in PySCF, in four functionals in SMD water, and in ωB97M-V also in C-PCM and a vacuum, 5 runs (28 atoms): 606 to 903 s each on 8 vCPUs (AMD EPYC, Intel Xeon).", "def2-TZVPD single points in PySCF, in four functionals in SMD water, and in ωB97M-V also in C-PCM and a vacuum, 5 runs (6 to 17 atoms): 39 to 245 s each on 4 vCPUs (AMD EPYC)."]}